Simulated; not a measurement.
{"title": "Cl* + H* → HCl(g), at two neighbouring top atoms (Al–Cl and Al–H) on otherwise H-covered AlN(0001)", "sort": "recombinative desorption", "process": "epitaxy on AlN from the vapour, or its doping, pretreatment or contamination", "equation": "Cl* + H* → HCl(g)", "surface": "H-covered AlN(0001): the face that ends in Al. Three top atoms in four bear H, except at the reacting site. The site is two neighbouring top atoms (Al and Al), of which the first bears Cl and the second H. In the equation, * marks a group on the surface.", "series": [{"series": "recombinative desorption, as the crystal changes (reaction: Cl* + H* → HCl(g); face: (0001); cover of the other sites: H; site: two neighbouring top atoms)", "what_changes": "the crystal", "here": "AlN, at two neighbouring top atoms (Al–Cl and Al–H), with one top atom in four uncovered"}, {"series": "recombinative desorption, as the reaction changes (crystal: AlN; face: (0001); cover of the other sites: H; site: two neighbouring top atoms)", "what_changes": "the reaction", "here": "Cl* + H* → HCl(g), at two neighbouring top atoms (Al–Cl and Al–H), with one top atom in four uncovered"}, {"series": "recombinative desorption, as the face changes (reaction: Cl* + H* → HCl(g); crystal: AlN; cover of the other sites: H)", "what_changes": "the face", "here": "(0001), at two neighbouring top atoms (Al–Cl and Al–H), with one top atom in four uncovered"}], "method": {"slab": "The slab has 8 atomic layers, and was built at the bulk's r²SCAN+rVV10 lattice constants. Its lowest two layers are held, as is the underside's ending of H on three dangling bonds in four and BF₃ on the fourth. The top's reconstruction and cover were chosen, and weren't tested against others. For this record DFT relaxed all but the 45 held atoms of the slab's 126 (Al₄₈B₃N₄₈H₁₇ClF₉), in a periodic cell of 10.75 by 10.75 Å at 120° (1.00 nm²) that is 25 Å high.", "dft": "Plane-wave PAW DFT in our DFT code, with a cutoff of 570 eV (around which the plane waves fade out), a 2×2 mesh of k-points shifted from Γ by 0.5 and 0.5 of a step, Gaussian smearing of 0.02 eV and a dipole correction. Each gas is one molecule in a box, at the same cutoff. Structures were converged on r²SCAN+rVV10's own forces, to 0.03 eV/Å unless a doubt says otherwise, by our optimiser, in which a learned potential only chooses the next point. Each energy is then a single point with a search for lower electronic states, magnetic ones included. The values in HSE06-D3(BJ), rev-vdW-DF2, RPBE and ωB97M-V are such single points on r²SCAN+rVV10's structures, and not those methods' own minima or saddles. RPBE has no dispersion term, so can put a state that dispersion binds, as it does a large adsorbed molecule, far too high.", "search": "Paths were searched with the potential PET-MAD (PET-MAD-S 1.6, learned from r²SCAN without spin), with D3(BJ) added. From 1 choice of reacting atoms it relaxed 240 poses with the bonds half made, tried to climb from 1 of them to saddles, and drove the bonds from 78 other starts, and found 0 paths. A path, or another reaction altogether, may exist.", "zero_point_terms": "They are harmonic, from the vibrations of 9 atoms at and around the reacting bonds, with all the others held. Each is for r²SCAN+rVV10's own states, and needn't suit a method whose value is between others."}, "known_errors": ["This sort of step missed our check against measurements. Against 6 measured barriers to the desorption of H₂ from Si, Ge and diamond, and of HCl and HBr from Ge, with zero-point terms added and the lowest of our mechanisms for each, r²SCAN+rVV10 was off by 0.33 eV on average (15% of their mean size), and too high in 4. On the same structures the error was 0.34 eV (15%) in HSE06-D3(BJ), 0.43 eV (19%) in rev-vdW-DF2, 0.49 eV (21%) in RPBE. Of 8 differences over 0.3 eV between those cases, r²SCAN+rVV10 had the right sign in 8, and was off by 0.63 eV (39%) on average. Most of the references rest on desorption peaks with an assumed prefactor, and are uncertain by about 15%. The largest misses, on diamond, are each for one mechanism. ", "In 94 random steps of this kind, a second search with two to four times the tries found a path more than 0.1 eV lower, or one with no barrier, in 6, where barriers averaged 1.0 eV. Six slower ones hadn't ended, and neither search can find a mechanism that wasn't among its routes.", "On our structures, mostly of non-metals, VASP's single points repeated 133 of r²SCAN+rVV10's barriers to 0.008 eV on average (1% of their mean size), and 159 reaction energies to 0.012 eV (1%). A finer k-mesh moved such values by under 0.01 eV on average (under 1%), and by 0.17 eV at most.", "Energies are electronic ones, extrapolated to no smearing, with no zero-point, thermal or entropy terms and no spin–orbit coupling. They hold for this slab and coverage, and the slab's size wasn't varied for this case."], "reacting_bonds": {"where_the_product's_search_began": "the two groups join and leave", "bonds_to_form": ["Cl126–H125"], "bonds_to_break": ["Al3–H125"], "bonds_free_to_break_or_stay": ["Al6–Cl126"]}, "outcome": "No path for this step was found, so the barrier is unknown. One search ended thus: “The search with the potential found no path.” The product is the lowest that a separate search with the potential found, relaxed by DFT.", "values": [{"quantity": "barrier", "definition": "No path was found.", "eV": null}, {"quantity": "reaction energy", "definition": "The energy of the products apart less that of the surface before the step. It's negative where the step releases energy. The surface after is the lowest of 2 relaxed forms.", "eV": {"r²SCAN+rVV10": 4.25, "HSE06-D3(BJ)": 4.39, "rev-vdW-DF2": 3.96, "RPBE": 3.47, "ωB97M-V": 4.6}, "agreement": "The slab's 4 methods with dispersion agree on the sign, and span 0.64 eV, or 15% of r²SCAN+rVV10's value. RPBE, without dispersion, has the same sign as r²SCAN+rVV10.", "zero_point_term_to_add_eV": {"r²SCAN+rVV10": -0.09}}], "states": {"about": "All of these are r²SCAN+rVV10's, unless a key names another method. An atom's number is its place in the cell, and a bonded neighbour is any atom within about 1.3 times the sum of the covalent radii, which at a saddle can be a mere contact. Energies count from the surface before the step, with any arriving gas far away. Stiff vibrations are the harmonic ones above 1300 cm⁻¹, of the atoms around the reacting bonds alone. Atoms' moments are Hirshfeld's. A slab's gap and edges are those of the whole thin slab at its k-points, surface states and underside included, so they aren't the material's own. Those points omit Γ, so they can overstate even the slab's gap, and serve only to compare states. Where a molecule has no bound empty level, its LUMO is a state of its box. The dipole is the whole cell's, and is positive where its positive end is on top.", "in_order": [{"state": "the surface before the step", "is": "a minimum", "energy_eV": 0.0, "lengths_Å": {"Cl126–H125": 3.23, "Al3–H125": 1.57, "Al6–Cl126": 2.11}, "stiff_vibrations_per_cm": [1965], "bonded_neighbours_Å": {"Al3": "H125 1.57, N17 1.92, N15 1.93, N13 1.93", "Al6": "N17 1.89, N16 1.91, N20 1.91, Cl126 2.11", "H125": "Al3 1.57", "Cl126": "Al6 2.11"}, "bader_charges_e": {"Al3": 2.43, "Al6": 2.49, "H125": -0.74, "Cl126": -0.83}, "gap_eV": {"r²SCAN+rVV10": 3.92, "HSE06-D3(BJ)": 4.7}, "band_edges_from_the_vacuum_eV": {"r²SCAN+rVV10": {"highest_filled": -8.13, "lowest_empty": -4.21}, "HSE06-D3(BJ)": {"highest_filled": -8.64, "lowest_empty": -3.94}}, "dipole_e_Å": -0.41}, {"state": "the surface after the step", "is": "a minimum", "bonded_neighbours_Å": {"Al3": "N17 1.89, N13 1.90, N15 1.96", "Al6": "N17 1.89, N16 1.90, N20 1.96"}, "bader_charges_e": {"Al3": 1.92, "Al6": 1.93}, "moments_muB": {"cell": 0.0, "Al3": -0.31, "Al6": 0.3}, "gap_eV": {"r²SCAN+rVV10": 1.39, "HSE06-D3(BJ)": 1.78}, "band_edges_from_the_vacuum_eV": {"r²SCAN+rVV10": {"highest_filled": -5.59, "lowest_empty": -4.2}, "HSE06-D3(BJ)": {"highest_filled": -5.7, "lowest_empty": -3.92}}, "dipole_e_Å": -0.17}, {"state": "the leaving gas", "is": "a molecule of HCl", "lengths_Å": {"Cl126–H125": 1.28}, "stiff_vibrations_per_cm": [2970], "bonded_neighbours_Å": {"H125": "Cl126 1.28", "Cl126": "H125 1.28"}, "bader_charges_e": {"H125": 0.29, "Cl126": -0.29}, "homo_lumo_gap_eV": {"r²SCAN+rVV10": 7.77, "HSE06-D3(BJ)": 8.29}}]}, "structures": {"about": "Positions in Å of the reacting groups and the atoms that hold them, with the vacuum along +z. The slab is periodic in its plane, so two bonded atoms may be printed a cell apart. The minima and saddles are r²SCAN+rVV10's.", "the surface before the step": "Al3 0.89 1.57 16.18; Al6 3.57 3.10 16.12; N13 1.78 0.00 15.48; N15 -0.90 1.54 15.46; N16 4.49 1.56 15.47; N17 1.79 3.10 15.48; N20 4.49 4.64 15.47; H125 0.81 1.54 17.76; Cl126 3.59 3.11 18.23", "the surface after the step": "Al3 1.04 1.56 16.13; Al6 3.50 2.98 16.13; N13 1.77 -0.03 15.40; N15 -0.83 1.55 15.53; N16 4.52 1.56 15.40; N17 1.77 3.14 15.39; N20 4.44 4.60 15.53"}, "run_times": ["relaxations with the learned potential PET-MAD and D3(BJ) (126 atoms): 39 s on 8 vCPUs (AMD EPYC).", "search for the step's paths with the learned potential PET-MAD and D3(BJ), 2 runs (126 atoms): 1,370 to 2,140 s each on 16 vCPUs (AMD EPYC, Intel Xeon).", "search for the lowest product with the learned potential PET-MAD and D3(BJ) (126 atoms): 205 s on 16 vCPUs (AMD EPYC).", "r²SCAN+rVV10 relaxation in our DFT code, with the learned potential PET-MAD choosing the steps, 5 runs (124 to 126 atoms): 98 to 1,462 s each on 16 vCPUs (AMD EPYC, AMD EPYC 9755, Intel Xeon).", "r²SCAN+rVV10 single point in our DFT code, with a search for lower electronic states, 5 runs (124 to 126 atoms): 87 to 2,173 s each on 16 vCPUs (AMD EPYC, Intel Xeon).", "r²SCAN+rVV10 relaxation of a molecule in our DFT code, with the learned potential PET-MAD choosing the steps (2 atoms): 16 s on 8 vCPUs (AMD EPYC).", "r²SCAN+rVV10 single point of a molecule in our DFT code, with a search for lower electronic states (2 atoms): 99 s on 8 vCPUs (Intel Xeon).", "rev-vdW-DF2 single point of a molecule in our DFT code, with a search for lower electronic states (2 atoms): 42 s on 8 vCPUs (Intel Xeon).", "RPBE single point of a molecule in our DFT code, with a search for lower electronic states (2 atoms): 21 s on 8 vCPUs (Intel Xeon).", "HSE06-D3(BJ) single point of a molecule in our DFT code, with a search for lower electronic states (2 atoms): 37 s on 8 vCPUs (Intel Xeon).", "ωB97M-V single point of a molecule in our DFT code, with a search for lower electronic states (2 atoms): 125 s on 8 vCPUs (Intel Xeon).", "rev-vdW-DF2 single point in our DFT code, with a search for lower electronic states, 2 runs (124 to 126 atoms): 175 to 234 s each on 16 vCPUs (AMD EPYC, Intel Xeon).", "RPBE single point in our DFT code, with a search for lower electronic states, 2 runs (124 to 126 atoms): 52 to 370 s each on 16 vCPUs (AMD EPYC, Intel Xeon).", "HSE06-D3(BJ) single point in our DFT code, with a search for lower electronic states (126 atoms): 397 s on 16 vCPUs (AMD EPYC).", "ωB97M-V single point in our DFT code, with a search for lower electronic states (126 atoms): 2,021 s on 16 vCPUs (Intel Xeon).", "HSE06-D3(BJ) single point in our DFT code, with a search for lower electronic states (124 atoms): 23 s on one H100.", "ωB97M-V single point in our DFT code, with a search for lower electronic states (124 atoms): 57 s on one H100.", "r²SCAN+rVV10 force constants by finite differences in our DFT code, 2 runs (124 to 126 atoms): 1,080 to 2,060 s each on 16 vCPUs (AMD EPYC, Intel Xeon).", "r²SCAN+rVV10 force constants by finite differences in our DFT code (2 atoms): 93 s on 8 vCPUs (Intel Xeon)."]}